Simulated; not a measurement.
{"formula": "Ba2TeS", "space_group": "Pmmn", "property": "band gap", "method": {"name": "HSE06, without phonons or spin–orbit coupling, but for the values that name the coupling", "program": "dft", "known_error": "In our tests on 150 semiconductors to which it gave 1 to 4 eV, HSE06 missed the measured gap by 0.3 eV on average, and was up to about 1 eV too narrow in ionic ones."}, "notes": ["The change that spin–orbit coupling makes to the gap is from HSE06 made self-consistent with it.", "In our tests on 16 gaps under 4 eV, HSE06 with the coupling was 0.2 eV narrower than measured on average, and it can be 1 eV narrower in an ionic crystal.", "Coordinates of k are in the reciprocal axes of the conventional cell."], "caution": "The crystal's structure or ground state is in some doubt; see the notes after the results.", "structure": {"origin_choice": 2, "cell": {"a": 4.695, "b": 6.762, "c": 9.523}, "sites": [["Ba", "2a", 0.25, 0.25, 0.1067], ["Ba", "2a", 0.25, 0.25, 0.6462], ["Te", "2b", 0.25, 0.75, 0.6264], ["S", "2b", 0.25, 0.75, 0.1186]], "relaxed_in": "r²SCAN+rVV10", "starting_structure": "a calculated one from the Open Quantum Materials Database"}, "values": {"band_gap_eV": 2.32, "gap_type": "indirect", "valence_top_at": "Γ", "conduction_bottom_at": "zone-boundary point k = (0.5, 0, 0)", "least_direct_gap_eV": 2.36, "least_direct_gap_at": "Γ", "band_gap_with_spin_orbit_eV": 2.11, "least_direct_gap_with_spin_orbit_eV": 2.15}, "ground_state": {"method": "r²SCAN+rVV10", "program": "dft", "energy_above_hull_meV_per_atom": 40, "band_gap_eV": 1.87, "band_gap_with_spin_orbit_eV": 1.68, "magnetic_order": "none"}, "notes_on_the_results": {"notes": ["The remaining notes are on the crystal's structure and ground state.", "Another structure of this formula, one from Alexandria in space group R-3m, lies 9 meV per atom below the crystal."]}, "run_times": {"this_property": ["HSE06 single point with band energies, 2 runs (8 atoms, bands at 1 k-point): 8 s (18 k-points) and 13 s (32 k-points) on 16 vCPUs (AMD EPYC).", "HSE06+SOC single point with band energies (8 atoms, 18 k-points, bands at 1 k-point): 38 s on 16 vCPUs (AMD EPYC).", "Together these used 16 vCPU-minutes."]}}